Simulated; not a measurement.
{"formula": "Sr3CaRh", "space_group": "Ima2", "property": "orbital make-up of the electronic states", "method": {"name": "r²SCAN, with Löwdin's projections of the states", "program": "our DFT code", "known_error": "In our tests on 61 crystals, our DFT code and VASP agreed within 0.05 eV on a centre and 1 point on a share nine times in ten, but another choice of orbitals often changes a share by 10 to 60% of itself, and typically moves a centre by 0.1 eV, or by 0.3 for an early metal's d and 0.7 for a metal's p."}, "notes": ["Our DFT code projects the states on free atoms' orbitals, made orthogonal by Löwdin's method, and our own script averages over energy, so counts and shares are approximate.", "A shell's centre is the mean energy of the middle 80% of its filled states, over all its element's atoms, and its marks are the means around their 10% and 90% points. Its count includes its share of the bonds, so a formally empty shell has one too.", "Energies are from the Fermi level, and states are counted down to −12 eV. A shell may have gaps between its marks, so its centre is a mean and needn't be a level. Weight in a distant band can pull a mark far out, and the centre too.", "Densities of states are of both spins, and are converged to about 5%, except beside narrow peaks and in dips. Those at the Fermi level are averaged over about 0.1 eV, so beside a steep edge they take in its tail.", "The rest of the states lies in shells that aren't named, such as most elements' outer s, or in no orbital, as between the atoms. Most metals' empty p shells aren't projected on, so their neighbours' counts and shares take in part of that weight.", "The empty d shells of Sr and Ca are projected on for the shares, and not for the counts.", "The d shells of Sr and Ca are wide enough to take in part of the neighbours' states, so their weight at the Fermi level can be too high."], "structure": {"cell": {"a": 9.663, "b": 8.873, "c": 9.355}, "sites": [["Sr", "4b", 0.25, 0.0584, 0], ["Sr", "8c", 0.0484, 0.6979, 0.1983], ["Ca", "4b", 0.25, 0.061, 0.4059], ["Rh", "4b", 0.25, 0.1355, 0.6963]], "relaxed_in": "r²SCAN", "starting_structure": "a calculated one from the Alexandria database"}, "values": {"filled_shells": {"Rh 4d": {"electrons_per_atom": 9.1, "centre_eV": -1.75, "lower_mark_eV": -2.0, "upper_mark_eV": -1.4}}, "states_at_the_fermi_level_per_eV_per_atom": 0.58, "mean_states_per_eV_per_atom_in_ranges_from_the_fermi_level": {"−1.5 to 0 eV": 0.66, "−0.3 to 0 eV": 0.55, "0 to 0.3 eV": 0.61, "0 to 1.5 eV": 1.01}, "shares_at_the_fermi_level_percent": {"Sr 4d": 57, "Ca 3d": 12, "Rh 4d": 7, "the rest": 25}, "states_at_the_fermi_level_per_eV_per_atom_of_its_element": {"Sr 4d": 0.55, "Ca 3d": 0.34, "Rh 4d": 0.19}}, "ground_state": {"method": "r²SCAN", "program": "our DFT code", "energy_above_hull_meV_per_atom": 31, "magnetic_order": "none"}, "notes_on_the_results": {"notes": ["Within 1.5 eV of the Fermi level the density of states, per eV and atom and averaged over about 0.1 eV, is highest (1.59) at the lower end of that range. Within 1.5 eV of the Fermi level it is lowest (0.47) at −0.90 eV.", "The remaining notes are on the crystal's structure and ground state.", "The crystal's relaxation began in space group C2 with 10 atoms in the primitive cell, and ended within 0.03 Å of the higher symmetry of space group Ima2."]}, "run_times": {"this_property": ["Our DFT code, r²SCAN single point with density of states, 2 runs (10 atoms, 6×6×6 k-mesh, 10×10×10 k-mesh for the density of states): 1.8 to 2.1 min each on 16 vCPUs (Intel Xeon).", "Of these, the runs added for the analysis of the shells (methods run: r²SCAN) used 33 vCPU-minutes.", "Of these, the runs added for the analysis of the Fermi level (methods run: r²SCAN) used 28 vCPU-minutes.", "A calculation may also rest on runs that weren't added for it."]}}